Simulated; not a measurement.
{"step": "Hf(CH3O)(CH3)* → Hf(CH3)* + CH3O*", "face": "HfSi(210)", "about": "Part of a network of reactions for the thermal atomic layer deposition of HfSi on itself. The slab was cut from the crystal at rev-vdW-DF2's lattice (a = 6.878, b = 3.778, c = 5.234 Å), and is 6.0 Å thick, with its lowest 42% of atoms held and Si outermost. In rev-vdW-DF2 it had the lowest surface energy of 39 endings of 9 low-index faces that aren't polar, each in its smallest cell, at chemical potentials midway between those of the film's equilibria with its two neighbouring solids. In rev-vdW-DF2's tests of this slab with Cl, CO and an adatom, a finer k-mesh than the energies' moved an energy of adsorption by up to 0.004 eV (0.2%), a wider cell (where the site was the same) by 0.009 eV (0.5%), and more held layers by 0.07 eV (4.1%), where the percentages are of those energies' mean size.", "method": "Plane-wave PAW DFT in our DFT code. rev-vdW-DF2 made the structures and vibrations, from starts that learned potentials proposed, and r²SCAN+rVV10, optB88-vdW and RPBE are single points on those structures. optB88-vdW is close kin to rev-vdW-DF2, so their agreement shows little, and RPBE has no dispersion, so it binds large fragments too weakly. A star marks what is adsorbed. Each fragment is alone in its cell on a clean face, where a film that grows is crowded and rough. Energies are electronic, with no zero-point energy unless they say so. The slab is Hf24Si24, with its lowest 20 atoms held, in a cell of 1.07 nm² by 22.5 Å, with a dipole correction. Its k-mesh is 2×2 shifted for structures and 3×3 for energies, which are extrapolated from a Gaussian smearing of 0.2 eV. Each energy had a search for lower electronic states. rev-vdW-DF2's also tested for a magnet, and the other methods have spin only where it found one. Wavenumbers are with the slab held still, so by the reduced mass the stretch of a bond to one of its atoms is too low, by up to about half where that atom is much the lighter. Reactants and products are each at their lowest found, and apart, from runs that aren't among those timed here. Atoms count as bonded within 1.22 times the sum of their covalent radii plus 0.1 Å, and hollows of different stacking aren't told apart.", "search": "The learned potential PET-MAD began 18 scans and 40 guesses with the bonds half made, and refined the lowest, which it also tried at 24 other places. Another learned potential climbed from 32 copies of the lowest tops. DFT tried 4 of the lowest paths, and a lower one may exist. Moves between sites and conformers are taken to be faster than the step. One calculator jumped between all these structures, which is the likely cause of any warning on its trajectory's energy.", "known_errors": ["Against 15 barriers of small molecules on Ru, Rh, Ir and NiAl, derived from measurements (three are those of functionals that match molecular beams, one of them RPBE), the mean absolute error was 0.41 eV (46% of the mean size) in rev-vdW-DF2, 0.50 (55%) in r²SCAN+rVV10, 0.35 (39%) in optB88-vdW and 0.16 (18%) in RPBE. On average rev-vdW-DF2 put the 7 from the gas 0.56 eV (77%) too low, the 5 splittings on the surface 0.29 eV (31%) too low and the 3 recombinations 0.28 eV (22%) too high. In rev-vdW-DF2, 29 differences between them of over 0.2 eV (0.87 on average) were 58% off, and 86% had the right sign. So rev-vdW-DF2 missed our pass mark (0.2 eV and 25%, with differences under 50% off and 85% right in sign). RPBE met it. Trends between faces are barely tested. No measured case had a halogen, a precursor or a large ligand, or was on Mo or a silicide.", "In all 26 whole reactions that were checked against tabulated enthalpies (of metal halides, carbonyls and RuO₄), all four methods put the way from the gaseous precursor to the film too far uphill, by a mean 1.6 to 1.9 eV a molecule (47% to 57% of the mean size). Their spread doesn't show this error, and how it's shared among the steps is unknown.", "A random 162 steps were searched again on PET-MAD alone, about three times as hard and from another seed. In rev-vdW-DF2 its top was over 0.1 eV lower (about 14% of a typical barrier) in 24, and that much higher in 11. Only 10 of the lower ones were converged saddles that lead to the products, and those were at most 0.5 eV lower.", "As a test of the program alone, VASP made r²SCAN+rVV10 single points on the same structures for 1099 steps of smaller fragments without spin. Its barriers differed from our DFT code's by a mean 0.004 eV (0.6% of their mean size), and by at most 0.03."], "outcome": "The top is a saddle that was converged on DFT's forces, with a negative curvature along its mode. DFT relaxations from its two sides gave the structures before and after it. Those could stop at 0.05 eV/Å, so either may be a shelf and no true minimum.", "top_above_the_reactants_eV": {"rev-vdW-DF2": 1.56, "r²SCAN+rVV10": 1.75, "optB88-vdW": 1.51, "RPBE": 1.46, "range": "0.29 eV, 18% of their mean size (0.24 eV without RPBE)"}, "reaction_energy_eV": {"rev-vdW-DF2": 1.01, "r²SCAN+rVV10": 1.18, "optB88-vdW": 1.01, "RPBE": 0.88, "range": "0.30 eV, 29% of their mean size (0.17 eV without RPBE)", "signs": "agree"}, "rates": {"about": "By transition-state theory, at kT/h over the highest in free energy of the top and the two sides, with no tunnelling, diffusion or count of equivalent paths. Where two fragments meet, a constant is per site, and is to be multiplied by both coverages. The adsorbate's atoms vibrate harmonically on a rigid slab, with imaginary modes and those under 50 cm⁻¹ raised to that, which understates the entropy of what is loosely bound.", "°C": [200, 300, 400], "forward": {"rev-vdW-DF2_zero_point_change_to_the_top_eV": -0.01, "rev-vdW-DF2_prefactor_over_the_top_at_300_°C_per_s": "8.0e+12", "log10_rate_constant_per_s": {"rev-vdW-DF2": [-3.7, -0.8, 1.3], "r²SCAN+rVV10": [-5.6, -2.4, -0.1], "optB88-vdW": [-3.1, -0.3, 1.7], "RPBE": [-2.5, 0.2, 2.1], "range": [3.1, 2.6, 2.2], "range_without_RPBE": [2.5, 2.1, 1.8]}}, "backward": {"rev-vdW-DF2_zero_point_change_to_the_top_eV": -0.01, "rev-vdW-DF2_prefactor_over_the_top_at_300_°C_per_s": "1.7e+12", "log10_rate_constant_per_s": {"rev-vdW-DF2": [6.5, 7.5, 8.2], "r²SCAN+rVV10": [6.3, 7.4, 8.1], "optB88-vdW": [7.0, 8.0, 8.6], "RPBE": [6.2, 7.2, 8.0], "range": [0.8, 0.8, 0.6], "range_without_RPBE": [0.7, 0.6, 0.5]}}}, "in_rev-vdW-DF2": {"apart": {"Hf(CH3O)(CH3)*": "Hf to 3 Hf and 2 Si; C to 1 Hf; O to 1 Hf", "Hf(CH3)*": "Hf to 4 Hf and 2 Si; C to 1 Hf", "CH3O*": "O to 1 Hf"}, "along_the_path": {"before": {"eV_against_the_top_on_the_structures_mesh": -0.64, "parting_Hf1–O10_Å": 2.03, "bonded": "Hf to 2 Hf and 1 Si; O to 1 Hf"}, "top": {"eV_against_the_top_on_the_structures_mesh": 0.0, "parting_Hf1–O10_Å": 3.24, "bonded": "Hf to 2 Hf and 3 Si; C to 1 Hf; H to 1 Hf; O to 1 Hf"}, "after": {"eV_against_the_top_on_the_structures_mesh": -0.03, "parting_Hf1–O10_Å": 3.85, "bonded": "Hf to 2 Hf and 3 Si; C to 1 Hf; H to 1 Hf; O to 1 Hf"}}, "at_the_top": {"bonds_to_the_slab_Å": {"Hf1–Hf(s)": [2.68, 3.23], "Hf1–Si(s)": [2.83, 2.97, 3.13], "C2–Hf(s)": [2.53], "H5–Hf(s)": [2.29], "O10–Hf(s)": [1.98]}, "own_bonds_Å": {"Hf1–C2": 2.28, "C6–O10": 1.41}, "bader_charge_e": -0.2, "bader_charges_e": {"Hf1": 1.08, "C2": -0.59, "C6": 0.52, "O10": -1.19}, "work_function_eV": {"clean": 4.4, "with_it": 3.67}, "d_band_centre_of_the_bonded_atoms_when_clean_eV": 1.4, "largest_move_of_a_slab_atom_Å": 0.37, "wavenumbers_cm-1": "54i 44 56 76 101 115 122 137 177 254 297 390 403 548 569 1070 1131 1139 1222 1308 1372 1417 1432 1440 2716 2830 2878 2933 2936 2951", "structure_Å": "Hf1 0.00 0.00 1.50; C2 2.17 -0.08 2.19; H3 2.31 0.88 2.72; H4 1.86 -0.84 2.94; H5 3.23 -0.38 1.95; C6 -3.72 -0.56 2.88; H7 -3.37 -1.60 2.79; H8 -3.39 -0.15 3.85; H9 -4.82 -0.57 2.87; O10 -3.21 0.23 1.82; Si(s) 0.98 1.59 -0.81; Hf(s) -0.61 -0.66 -1.02; Hf(s) 2.67 -0.38 -0.27; Si(s) -1.24 2.10 0.08; Si(s) 1.04 -2.58 0.06; Hf(s) -3.56 0.66 -0.08"}}, "run_times": ["a search for a fragment's poses with the learned potential PET-MAD (58 atoms): 534 s on 16 vCPUs (Intel Xeon).", "a search for a step's saddles with the learned potential PET-MAD (58 atoms): 817 s on 16 vCPUs (Intel Xeon).", "rev-vdW-DF2 search for a saddle and its ends in our DFT code, with the learned potential PET-MAD choosing the steps, 2 runs (58 atoms): 583 to 778 s each on 16 vCPUs (AMD EPYC, Intel Xeon).", "rev-vdW-DF2 relaxation of a slab in our DFT code (48 atoms): 69 s on 16 vCPUs (Intel Xeon).", "rev-vdW-DF2 single point on a slab in our DFT code, with a search for lower electronic states, 3 runs (48 to 58 atoms): 25 to 248 s each on 16 vCPUs (AMD EPYC, Intel Xeon).", "r²SCAN+rVV10 single point on a slab in our DFT code, with a search for lower electronic states, 2 runs (48 to 58 atoms): 90 to 205 s each on 16 vCPUs (AMD EPYC, Intel Xeon).", "optB88-vdW single point on a slab in our DFT code, with a search for lower electronic states, 2 runs (48 to 58 atoms): 50 to 76 s each on 16 vCPUs (AMD EPYC, Intel Xeon).", "RPBE single point on a slab in our DFT code, with a search for lower electronic states, 2 runs (48 to 58 atoms): 24 to 81 s each on 16 vCPUs (AMD EPYC, Intel Xeon).", "searches for saddles and their ends with a learned potential, and not DFT (58 atoms): 42 s on one shared H100.", "rev-vdW-DF2 force constants of an adsorbate by finite differences in our DFT code, 2 runs (58 atoms): 384 to 706 s each on 16 vCPUs (AMD EPYC, Intel Xeon)."]}